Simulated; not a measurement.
{"formula": "Ca5AuSi2", "space_group": "I4/mcm", "property": "Mössbauer parameters", "of": {"nucleus": "197Au"}, "method": {"name": "r²SCAN", "program": "dft", "known_error": "Those of linear gold(I) were 11 to 38% too small, and those of square-planar gold(III) up to 1.9 mm/s off, most of all where the measured one is near zero."}, "notes": ["Spin–orbit coupling is left out, which can move the gradients at and beside Au. In our tests it moved some heavy elements' by next to nothing, and Bi's in Bi₂Se₃ by over half.", "The line was fitted to shifts from −1.47 to +2.45 mm/s, so one outside that range may be further off."], "values": {"sites": {"Au": {"isomer_shift_mm_per_s": null, "quadrupole_splitting_mm_per_s": -0.77, "Vzz_1e21_V_per_m2": -7.28, "asymmetry": 0, "Vzz_axis": "along c"}}}, "structure": {"cell": {"a": 7.614, "c": 15.046}, "sites": [["Ca", "4c", 0, 0, 0], ["Ca", "16l", 0.1765, 0.6765, 0.1412], ["Au", "4a", 0, 0, 0.25], ["Si", "8h", 0.388, 0.888, 0]], "relaxed_in": "r²SCAN", "starting_structure": "a calculated one from the Alexandria database"}, "ground_state": {"method": "r²SCAN", "program": "dft", "energy_above_hull_meV_per_atom": 31, "magnetic_order": "none"}, "notes_on_the_results": {"notes": ["The parameters are for atoms at rest. Velocities are for the γ ray of 77.3 keV. The splitting has the sign of eQVzz, for the ground level's tabulated quadrupole moment Q of +547 mb (Stone, IAEA, INDC(NDS)-0833, 2021).", "At Au the isomer shift comes out as +5.95 mm/s.", "By Löwdin's projections in the DFT code, Au's d orbitals hold 9.71 electrons, and dxy + dx²−y² − (dxz + dyz)/2 − dz² is 0.00, with z along the axis of Vzz. These counts move charge from anions to cations, so they compare only between sites with like neighbours, and to about 0.03 electron. A positive imbalance makes Vzz more positive, but uneven p orbitals, which aren't counted, often outweigh it.", "The isomer shift is against a source in Pt, from the density at the nucleus by a straight line that is fitted to the measured shifts of 12 sites. It misses those by nearly a fifth of their range, so the shift isn't given as a value."]}, "run_times": {"this_property": ["r²SCAN single point with electric field gradients (16 atoms, 432 k-points): 74 s on 4 vCPUs (Intel Xeon).", "r²SCAN single point with electric field gradients on a coarser k-mesh as a check (16 atoms, 200 k-points): 54 s on 4 vCPUs (Intel Xeon).", "r²SCAN single point (16 atoms, 200 k-points): 41 s on 4 vCPUs (AMD EPYC).", "Together these used 11 vCPU-minutes."]}}